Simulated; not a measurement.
{"formula": "Nd3CuGeS7", "space_group": "P6_3", "property": "band gap", "method": {"name": "HSE06, without phonons or spin–orbit coupling", "program": "our DFT code", "known_error": "In our tests on 80 compounds of Cu or Ag, HSE06 missed the measured gap by 0.35 eV on average, and was usually too narrow."}, "notes": ["HSE06's band edges were sought on its k-mesh, at points where the ground state's bands lie at or near their edges, and where its own levels pointed to a narrower gap. So a place that symmetry doesn't fix is usually taken from those bands, and is only rough.", "Real 4f levels can lie within the gap, and absorb light below it.", "Coordinates of k are in the reciprocal axes of the conventional cell.", "The remaining notes are on the crystal's structure and ground state.", "Nd is calculated as trivalent, with its 4f electrons held in the core, so their moment and levels are left out. Its PAW file is pslibrary's, regenerated with an added f projector that was set by agreement with VASP."], "values": {"band_gap_eV": 2.59, "gap_type": "indirect", "valence_top_at": "near k = (0, 0, 0.25)", "conduction_bottom_at": "K", "least_direct_gap_eV": 2.81, "least_direct_gap_at": "near k = (0.37, 0.21, 0)"}, "structure": {"cell": {"a": 10.191, "c": 5.857}, "sites": [["Nd", "6c", 0.1276, 0.3567, 0], ["Cu", "2a", 0, 0, 0.4686], ["Ge", "2b", "1/3", "2/3", 0.5832], ["S", "2b", "1/3", "2/3", 0.2106], ["S", "6c", 0.0905, 0.2514, 0.4795], ["S", "6c", 0.1051, 0.5838, 0.7354]], "relaxed_in": "r²SCAN", "starting_structure": "a calculated one from the Materials Project"}, "ground_state": {"method": "r²SCAN", "program": "our DFT code", "energy_above_hull_meV_per_atom": 0, "band_gap_eV": 1.93, "magnetic_order_without_4f_moments": "none"}, "run_times": {"this_property": ["Our DFT code, HSE06 single point with band energies (24 atoms, 36 k-points, bands at 5 k-points): 8.1 min on 16 vCPUs (AMD EPYC)."]}}